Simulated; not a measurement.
{"material": "amorphous Ge₂₂S₇₈", "family": "infrared chalcogenide glasses", "design": {"base": "S", "second": "Ge", "second_percent": 22, "third": null, "third_percent": 0, "fourth": null, "fourth_percent": 0}, "nominal_atomic_percent": {"Ge": 22.0, "S": 78.0}, "method": "One cell of this glass, which learned potentials quenched from the melt and DFT then relaxed. One cell's values scatter about the glass's. The melts were cooled under a load, which was chosen to bring six trial glasses near their measured densities. So fast a quench leaves more disorder than a real glass has, and the composition may really crystallise or unmix. VASP then calculated the cells in r²SCAN+rVV10 at one k-point, without spin. A cell counts as relaxed if no force is over 0.15 eV/Å. A learned potential proposes how the ions follow a strain or a field, and directions in which it slides are pinned. That can leave one cell's modulus a fifth too high. The moduli are Voigt's averages, an upper bound. Neighbours are counted within 0.4 Å of the sum of their covalent radii but not across four-membered rings, and their means are over the atoms. The mean bond length averages each kind of bond's median. The formation energy is from the elements' crystals and molecules, whose runs had their own cutoff and k-meshes, with no correction. The electrons' responses are plain r²SCAN's. The spectrum is of independent electrons on a finer mesh, with the empty bands raised by HSE06's shift. Tauc's line is fitted where α is 100,000 to 400,000 per cm. The index is at 1550 nm, from that spectrum alone. The index leaves out the defects' absorption, below the Tauc gap or under 0.25 eV in r²SCAN. A nearly gapless cell's index can be a fifth from the others'.", "check_against_measurements": {"summary": "Against measurements on chalcogenide films and glasses, this method's mean error, and its root-mean-square error in a change, were: density 3% low and 4% (32 cases, and 1 with no value); Young's modulus 14% low and 20% (32 cases); index 7% high and 11% (18 cases); dielectric constant κ 4% high and 24% (8 cases, and 2 with no value); Tauc gap 22% low and 29% (27 cases). Over amorphous materials of all sorts, they were 1% high and 2% for 50 bond lengths, and 1% high and 13% for 53 coordination numbers. Between like materials the Tauc gap did no better than predicting no change. There were too few cases to judge dielectric constant κ. No formation energy or thermal conductivity was compared.", "properties": {"density": {"bar": "met", "least_change_taken_as_resolved": "10%"}, "Young's modulus": {"bar": "missed, with an error in a change of 20%, against a bar of 13% and 44% for predicting no change", "least_change_taken_as_resolved": "22%"}, "refractive index": {"bar": "missed, with an error in a change of 11%, against a bar of 3.5% and 22% for predicting no change", "least_change_taken_as_resolved": "13%"}, "mean bond length": {"bar": "missed, with an error in a change of 2.7% among films, against a bar of 2% and 22% for predicting no change", "least_change_taken_as_resolved": "4%"}, "mean coordination number": {"bar": "missed, with an error in a change of 13% (15% among films), against a bar of 10% and 69% for predicting no change", "least_change_taken_as_resolved": "17%"}}, "failed": {"Tauc gap, between like materials": "an error in a change of 29%, against a bar of 9% and 24% for predicting no change"}}, "atoms_in_the_cell": {"Ge": 22, "S": 78}, "density_g_per_cm3": 2.484, "youngs_modulus_gpa": 12.705, "mean_coordination": 2.44, "mean_bond_length_angstrom": 2.189, "formation_energy_ev_per_atom": -0.172, "bulk_modulus_gpa": 8.672, "shear_modulus_gpa": 5.058, "failures": [], "structure_from_the_learned_potential": {"cubic_cell_side_angstrom": 13.83, "positions_angstrom": {"Ge": [[9.676, 0.94, 0.61], [1.391, 13.145, 5.29], [7.334, 4.775, 7.21], [10.191, 9.155, 6.414], [4.424, 10.527, 13.43], [9.119, 12.223, 6.487], [6.638, 6.16, 9.602], [4.543, 12.912, 10.791], [10.927, 11.634, 0.803], [10.239, 6.24, 3.965], [12.889, 6.512, 9.466], [13.039, 1.534, 1.608], [3.535, 1.963, 12.424], [13.333, 5.927, 2.485], [4.496, 6.607, 7.044], [1.544, 3.815, 0.609], [4.443, 12.247, 2.718], [11.569, 8.344, 1.327], [11.805, 9.218, 9.49], [12.653, 3.428, 7.943], [7.813, 12.263, 1.799], [1.463, 5.122, 7.576]], "S": [[3.464, 0.176, 5.421], [1.997, 8.817, 11.872], [6.852, 0.662, 6.424], [0.384, 1.994, 3.5], [1.467, 10.66, 11.166], [13.29, 3.189, 0.135], [6.739, 7.638, 4.924], [1.72, 10.356, 6.866], [8.456, 4.832, 4.082], [7.857, 6.842, 7.884], [5.713, 1.969, 11.816], [5.275, 8.488, 6.065], [4.487, 6.682, 9.28], [2.677, 9.145, 13.794], [3.21, 10.074, 8.221], [13.398, 11.057, 11.85], [2.692, 0.127, 11.487], [8.527, 0.215, 5.309], [12.606, 6.571, 0.477], [2.476, 3.634, 11.38], [9.532, 1.978, 11.254], [9.727, 7.815, 2.504], [7.052, 3.965, 9.277], [4.361, 13.103, 8.553], [13.432, 7.745, 3.837], [10.534, 6.986, 6.06], [11.046, 1.935, 7.516], [4.852, 11.265, 7.795], [6.346, 9.639, 0.319], [0.895, 12.225, 7.265], [8.172, 12.57, 8.53], [10.194, 13.057, 13.095], [3.987, 12.502, 0.564], [13.464, 0.66, 4.876], [5.621, 6.695, 12.629], [7.313, 7.089, 11.51], [9.782, 9.446, 8.609], [5.786, 4.735, 13.163], [13.25, 9.281, 2.484], [11.881, 10.428, 5.65], [5.342, 4.73, 6.19], [3.243, 10.734, 3.826], [11.367, 12.16, 6.626], [12.276, 11.297, 10.162], [10.745, 9.651, 13.588], [2.301, 5.108, 12.808], [0.632, 2.286, 8.771], [1.538, 5.013, 2.486], [4.505, 6.503, 2.735], [11.501, 4.801, 9.293], [4.79, 10.753, 11.23], [2.994, 2.122, 0.76], [6.087, 7.744, 2.98], [8.846, 3.836, 5.837], [7.524, 11.219, 13.635], [13.627, 13.657, 0.3], [2.268, 3.036, 7.756], [11.604, 1.606, 10.805], [7.706, 0.73, 8.288], [6.255, 0.006, 11.887], [9.758, 11.642, 2.686], [8.412, 10.281, 5.663], [1.158, 5.848, 9.671], [10.952, 1.348, 2.377], [2.412, 6.617, 6.278], [6.725, 4.645, 1.165], [7.649, 0.638, 1.489], [13.462, 4.736, 6.363], [11.762, 4.682, 3.438], [3.912, 0.489, 3.456], [13.042, 8.17, 7.974], [5.261, 4.555, 2.577], [1.426, 11.651, 3.611], [13.048, 12.077, 1.447], [9.682, 2.769, 13.099], [12.024, 7.718, 11.134], [11.525, 0.616, 9.075], [6.441, 11.544, 3.36]]}}, "structure_relaxed_by_dft": {"cubic_cell_side_angstrom": 13.993, "positions_angstrom": {"Ge": [[9.873, 0.834, 0.541], [1.457, 13.206, 5.23], [7.446, 4.758, 7.22], [10.262, 9.182, 6.482], [4.424, 10.903, 13.646], [9.22, 12.256, 6.511], [6.708, 6.077, 9.645], [4.548, 13.203, 10.925], [11.121, 11.699, 0.849], [10.36, 6.298, 4.041], [13.092, 6.688, 9.629], [13.223, 1.485, 1.625], [3.695, 2.107, 12.678], [13.454, 5.965, 2.576], [4.562, 6.572, 7.125], [1.546, 3.865, 0.663], [4.63, 12.509, 2.749], [11.737, 8.401, 1.387], [11.969, 9.377, 9.487], [12.73, 3.598, 8.221], [7.973, 12.33, 1.763], [1.476, 5.177, 7.809]], "S": [[3.514, 0.083, 5.516], [1.837, 9.263, 12.262], [7.003, 0.636, 6.412], [0.368, 1.958, 3.533], [1.369, 11.057, 11.403], [13.477, 3.164, 0.156], [6.761, 7.71, 5.02], [1.864, 10.414, 6.825], [8.537, 4.931, 4.078], [7.959, 6.811, 7.957], [5.899, 2.023, 12.146], [5.348, 8.509, 6.26], [4.542, 6.594, 9.365], [2.545, 9.73, 0.148], [3.183, 10.232, 8.36], [13.378, 11.481, 11.773], [2.766, 0.352, 11.646], [8.697, 0.121, 5.338], [12.692, 6.558, 0.562], [2.734, 3.849, 11.618], [9.648, 1.666, 11.323], [9.901, 7.924, 2.599], [7.129, 3.88, 9.268], [4.308, 13.27, 8.683], [13.541, 7.803, 3.91], [10.609, 7.003, 6.151], [11.096, 2.191, 7.589], [4.854, 11.407, 8.019], [6.253, 9.792, 0.336], [0.849, 12.198, 7.141], [8.199, 12.605, 8.516], [10.386, 13.059, 13.248], [4.315, 12.935, 0.59], [13.669, 0.562, 4.885], [5.639, 6.697, 12.671], [7.348, 7.011, 11.573], [9.887, 9.456, 8.683], [5.783, 4.772, 13.33], [13.447, 9.312, 2.518], [11.961, 10.424, 5.688], [5.445, 4.756, 6.192], [3.399, 10.904, 3.668], [11.486, 12.169, 6.663], [12.469, 11.521, 9.952], [10.973, 9.715, 13.781], [2.315, 5.228, 13.079], [0.486, 2.543, 9.234], [1.505, 5.054, 2.559], [4.543, 6.809, 2.682], [11.662, 4.98, 9.621], [4.691, 11.036, 11.43], [3.032, 2.201, 0.835], [6.126, 8.017, 3.106], [8.93, 3.851, 5.778], [7.637, 11.196, 13.812], [13.849, 13.732, 0.365], [2.112, 3.033, 8.066], [11.689, 1.305, 10.743], [7.776, 0.619, 8.294], [6.351, 0.039, 11.949], [9.911, 11.733, 2.709], [8.481, 10.308, 5.702], [1.212, 6.042, 9.862], [11.121, 1.257, 2.339], [2.468, 6.545, 6.384], [6.682, 4.774, 1.184], [7.837, 0.554, 1.409], [13.58, 4.89, 6.636], [11.91, 4.727, 3.598], [4.066, 0.53, 3.597], [13.193, 8.237, 8.012], [5.205, 4.846, 2.578], [1.562, 11.797, 3.478], [13.235, 12.16, 1.509], [9.893, 2.59, 13.095], [12.306, 8.024, 11.242], [11.533, 0.613, 8.881], [6.603, 11.705, 3.381]]}}, "run_times": ["melt and quench on a learned NEP in LAMMPS, and an anneal on PET-MAD-S 1.6, 6 runs (100 atoms): 896 to 1,545 s each on 4 vCPUs (AMD EPYC).", "r²SCAN+rVV10 relaxation in VASP, 6 runs (100 atoms): 343 to 1,668 s each on 16 vCPUs (AMD EPYC, Intel Xeon).", "r²SCAN response to a field in VASP, 4 runs (100 atoms): 1,206 to 2,224 s each on 16 vCPUs (AMD EPYC, Intel Xeon).", "r²SCAN+rVV10 force constants in VASP, 4 runs (100 atoms): 509 to 983 s each on 16 vCPUs (AMD EPYC).", "r²SCAN+rVV10 elastic constants in VASP, 5 runs (100 atoms): 798 to 992 s each on 16 vCPUs (AMD EPYC).", "HSE06 levels in VASP, 4 runs (100 atoms): 130 to 218 s each on 16 vCPUs (AMD EPYC, Intel Xeon).", "r²SCAN optical spectrum in VASP, 4 runs (100 atoms): 420 to 630 s each on 16 vCPUs (AMD EPYC, Intel Xeon).", "r²SCAN+rVV10 elastic constants in VASP, with no result: 1,996 s on 16 vCPUs (AMD EPYC)."]}